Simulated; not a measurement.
{"formula": "MgHfTi", "space_group": "Cmcm", "property": "optical response and colour of a metal", "method": {"name": "r²SCAN", "program": "dft", "known_error": "In our tests on 21 metals, its reflectance near 633 nm missed the measured one by 4 percentage points in the median, but by 19 to 28 in copper, TiN and AuAl₂, and in an earlier test by 38 in VN."}, "notes": ["The spectrum is that of independent particles, without local fields or spin–orbit coupling. The free electrons' damping isn't calculated, but taken as 0.1 eV. The transitions between bands are smeared by 0.1 eV, and their lifetimes, which would smooth peaks and dips, are left out.", "A reflectance is a flat surface's at normal incidence, and the colour is that of its mirror reflection in daylight. They and ε are means over polarisations. The film is free-standing and has that mean ε, and the sunlight is AM1.5G. The sphere is far smaller than the wavelength, and a value for a range is a mean over photon energy.", "The lowest plasmon is taken as the first energy at which ε₁ rises through zero with an ε₂ under 2, or under 5 if that zero is sharp. The strongest peak of energy loss can lie far higher. Over 8 eV ε₁ often grazes zero, so the plasmon can be many eV wide, and another zero could have counted. Its energy hasn't been tested against measurement."], "values": {"unscreened_plasma_energy_of_free_electrons_eV": 2.77, "least_unscreened_plasma_energy_over_polarisations_eV": 2.55, "polarisation_of_plasmon_and_onset": "along c", "lowest_plasmon_eV": 14.19, "interband_onset_eV": null, "reflectance_percent": {"450 nm": 58, "550 nm": 63, "633 nm": 64, "650 nm": 63}, "permittivity_at_633_nm": {"ε1": -4.2, "ε2": 31}, "interband_ε2": {"0.5 eV": 37, "0.75 eV": 38, "1 eV": 37, "1.25 eV": 37, "1.5 eV": 41, "2 eV": 30, "3 eV": 15, "5 eV": 7.6}, "plasmonic_quality_−ε1/ε2_at_633_nm": 0.14, "colour_CIELAB": {"L*": 83, "a*": 0, "b*": 4, "C*": 4}, "sunlight_absorbed_by_an_opaque_piece_percent": 39, "daylight_through_a_10_nm_film_percent": 17, "width_of_hyperbolic_range_eV": 0.0, "absorption_of_a_small_sphere_in_water_um2_per_um3": {"400 to 700 nm": 13, "700 to 1350 nm": 3.3}, "mean_interband_ε2_from_800_to_2500_nm": 38}, "structure": {"cell": {"a": 3.006, "b": 17.433, "c": 4.713}, "sites": [["Mg", "4c", 0, 0.2057, 0.25], ["Hf", "4c", 0, 0.3902, 0.25], ["Ti", "4c", 0, 0.034, 0.25]], "relaxed_in": "r²SCAN", "starting_structure": "a calculated one from the Alexandria database"}, "ground_state": {"method": "r²SCAN", "program": "dft", "energy_above_hull_meV_per_atom": 85, "magnetic_order": "none"}, "notes_on_the_results": {"notes": ["The free electrons' plasma energy is 2.77 eV (2.6 along a, 2.5 along b and 3.1 along c). The plasmon is given for light polarised along c, where the crystal conducts best. That polarisation's ε₁ first rises through zero at 0.60 eV, but with an ε₂ of 33 that is too damped to count as a plasmon. The lowest zero that is sharp, or has little loss, is the plasmon at 14.19 eV.", "Up to 8 eV, the mean ε₂ of the transitions between bands has a local peak of 41 at 1.4 eV. For light polarised along c, the ε₂ of the transitions between bands is already over 1 at 0.3 eV, the lowest energy that is looked at, so no onset is given. A clear window, in which it stays under 1 just above the plasmon, is looked for only where the plasmon lies under 5 eV.", "At 633 nm, by axis, ε is −3.5 + 33i along a, −11 + 25i along b and 2.0 + 34i along c. Depending on the polarisation, it reflects 63% along a, 66% along b and 61% along c, a contrast of 5 points.", "The absorption of a small sphere of it in water has no strong, clear peak between 0.5 and 5 eV, but rises to 69 μm² per μm³ by 5 eV. The sphere's plasmon needs ε₁ near −3.5 and a small ε₂.", "From 1.50 eV to 1.99 eV, ε₁ is negative for one polarisation and positive for another, and that is the widest of several such stretches. But to count as hyperbolic it has to be larger in size than ε₂ in both, and no such range is 0.05 eV wide. Within that stretch it comes nearest at 1.62 eV, where ε is 7.6 + 41i along a, −10 + 43i along b and 7.0 + 31i along c."]}, "run_times": {"this_property": ["r²SCAN single point with independent-particle optics (6 atoms, 560 k-points, 280-point k-mesh for the optics, 106 bands, k·p interpolation between the k-points): 1.7 min on 4 vCPUs (Intel Xeon)."]}}